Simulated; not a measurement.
{"material": "amorphous Si₂₃Ge₁₄Se₆₃", "family": "selector and phase-change alloys", "design": {"base": "Se", "second": "Ge", "second_percent": 14, "third": "Si", "third_percent": 23, "fourth": null, "fourth_percent": 0}, "nominal_atomic_percent": {"Ge": 14.0, "Se": 63.0, "Si": 23.0}, "method": "One cell of this glass, which learned potentials quenched from the melt and DFT then relaxed. One cell's values scatter about the glass's. The melts were cooled under a load, which was chosen to bring six trial glasses near their measured densities. So fast a quench leaves more disorder than a real glass has, and the composition may really crystallise or unmix. VASP then calculated the cells in r²SCAN+rVV10 at one k-point, without spin. A cell counts as relaxed if no force is over 0.15 eV/Å. A learned potential proposes how the ions follow a strain or a field, and directions in which it slides are pinned. That can leave one cell's modulus a fifth too high. The moduli are Voigt's averages, an upper bound. Neighbours are counted within 0.4 Å of the sum of their covalent radii but not across four-membered rings, and their means are over the atoms. The mean bond length averages each kind of bond's median. The formation energy is from the elements' crystals and molecules, whose runs had their own cutoff and k-meshes, with no correction. The electrons' responses are plain r²SCAN's. The spectrum is of independent electrons on a finer mesh, with the empty bands raised by HSE06's shift. Tauc's line is fitted where α is 100,000 to 400,000 per cm. The index is at 1550 nm, from that spectrum alone. The index leaves out the defects' absorption, below the Tauc gap or under 0.25 eV in r²SCAN. A nearly gapless cell's index can be a fifth from the others'.", "check_against_measurements": {"summary": "Against measurements on chalcogenide films and glasses, this method's mean error, and its root-mean-square error in a change, were: density 3% low and 4% (32 cases, and 1 with no value); Young's modulus 14% low and 20% (32 cases); index 7% high and 11% (18 cases); dielectric constant κ 4% high and 24% (8 cases, and 2 with no value); Tauc gap 22% low and 29% (27 cases). Over amorphous materials of all sorts, they were 1% high and 2% for 50 bond lengths, and 1% high and 13% for 53 coordination numbers. Between like materials the Tauc gap did no better than predicting no change. There were too few cases to judge dielectric constant κ. No formation energy or thermal conductivity was compared.", "properties": {"density": {"bar": "met", "least_change_taken_as_resolved": "10%"}, "Young's modulus": {"bar": "missed, with an error in a change of 20%, against a bar of 13% and 44% for predicting no change", "least_change_taken_as_resolved": "22%"}, "refractive index": {"bar": "missed, with an error in a change of 11%, against a bar of 3.5% and 22% for predicting no change", "least_change_taken_as_resolved": "13%"}, "mean bond length": {"bar": "missed, with an error in a change of 2.7% among films, against a bar of 2% and 22% for predicting no change", "least_change_taken_as_resolved": "4%"}, "mean coordination number": {"bar": "missed, with an error in a change of 13% (15% among films), against a bar of 10% and 69% for predicting no change", "least_change_taken_as_resolved": "17%"}}, "failed": {"Tauc gap, between like materials": "an error in a change of 29%, against a bar of 9% and 24% for predicting no change"}}, "atoms_in_the_cell": {"Ge": 14, "Se": 63, "Si": 23}, "density_g_per_cm3": 3.526, "youngs_modulus_gpa": 11.557, "mean_coordination": 2.68, "mean_bond_length_angstrom": 2.35, "formation_energy_ev_per_atom": -0.325, "bulk_modulus_gpa": 11.778, "shear_modulus_gpa": 4.324, "failures": [], "structure_from_the_learned_potential": {"cubic_cell_side_angstrom": 14.581, "positions_angstrom": {"Ge": [[1.445, 2.367, 12.439], [1.982, 14.508, 12.962], [10.937, 0.004, 3.806], [8.749, 10.793, 1.313], [10.053, 9.002, 9.654], [9.433, 3.581, 5.759], [7.467, 2.546, 10.039], [6.708, 4.673, 8.674], [10.602, 12.646, 12.192], [0.547, 12.175, 1.146], [7.557, 11.496, 11.363], [5.642, 4.886, 4.671], [1.858, 9.504, 12.926], [13.654, 11.059, 4.164]], "Se": [[5.301, 8.816, 11.173], [8.238, 3.347, 14.441], [1.545, 12.909, 11.242], [6.775, 4.762, 2.605], [13.972, 14.446, 8.006], [12.033, 10.162, 8.743], [10.409, 5.372, 4.284], [4.43, 2.879, 4.935], [10.16, 4.765, 11.599], [8.015, 10.673, 8.98], [4.412, 11.29, 8.731], [3.68, 13.411, 14.184], [7.3, 5.223, 6.352], [5.164, 1.93, 10.769], [7.376, 0.786, 8.228], [2.48, 4.393, 11.862], [11.826, 1.615, 5.492], [8.087, 12.183, 3.244], [0.905, 2.107, 5.109], [14.184, 10.732, 13.78], [4.224, 2.445, 0.458], [4.858, 7.547, 0.571], [1.979, 4.697, 2.527], [8.818, 13.899, 11.143], [4.881, 14.014, 3.071], [7.939, 8.173, 2.194], [0.735, 8.849, 10.793], [4.398, 5.205, 8.911], [14.096, 1.717, 11.217], [12.583, 12.926, 10.95], [8.194, 7.504, 13.197], [1.044, 7.415, 14.042], [7.079, 14.382, 0.105], [9.575, 8.217, 6.763], [2.28, 2.119, 8.511], [6.672, 10.805, 14.517], [5.653, 8.332, 7.304], [11.258, 1.608, 12.975], [0.56, 12.204, 5.606], [13.706, 3.653, 8.097], [13.796, 5.354, 11.434], [12.106, 8.075, 12.697], [10.411, 13.239, 7.505], [10.822, 12.94, 14.56], [11.512, 10.488, 4.952], [5.866, 5.124, 12.391], [7.887, 6.636, 9.583], [1.874, 8.971, 7.083], [1.897, 5.321, 6.153], [9.727, 10.461, 12.12], [11.694, 4.971, 0.165], [0.602, 9.335, 3.513], [4.606, 7.01, 4.256], [0.393, 3.206, 14.394], [1.742, 0.763, 2.246], [14.402, 14.182, 14.154], [12.972, 12.368, 2.368], [12.042, 1.421, 2.078], [10.931, 1.681, 9.221], [12.948, 7.247, 6.446], [3.968, 10.776, 4.924], [8.215, 1.256, 3.112], [10.368, 4.714, 7.781]], "Si": [[7.04, 13.951, 2.356], [2.357, 3.752, 4.557], [6.865, 8.565, 0.173], [3.781, 0.366, 1.301], [11.821, 0.479, 7.47], [14.23, 12.589, 12.483], [1.753, 10.305, 5.231], [4.491, 4.06, 10.869], [1.075, 3.376, 6.999], [6.72, 7.008, 11.478], [10.849, 6.303, 6.265], [10.324, 3.62, 13.542], [8.613, 1.336, 0.841], [5.994, 6.893, 2.436], [5.953, 9.641, 9.121], [9.354, 0.072, 8.935], [0.093, 1.798, 9.028], [14.312, 7.448, 12.221], [11.921, 5.823, 12.62], [2.099, 2.807, 1.256], [3.974, 9.84, 7.009], [10.787, 0.651, 0.384], [11.688, 9.114, 6.781]]}}, "structure_relaxed_by_dft": {"cubic_cell_side_angstrom": 14.622, "positions_angstrom": {"Ge": [[1.455, 2.378, 12.489], [2.012, 14.568, 13.014], [10.932, 0.011, 3.839], [8.758, 10.797, 1.345], [10.058, 9.042, 9.668], [9.521, 3.578, 5.773], [7.492, 2.528, 10.159], [6.744, 4.621, 8.721], [10.627, 12.686, 12.215], [0.553, 12.267, 1.137], [7.562, 11.541, 11.367], [5.677, 4.887, 4.697], [1.866, 9.565, 12.954], [13.676, 11.099, 4.159]], "Se": [[5.385, 8.854, 11.167], [8.247, 3.329, 14.432], [1.534, 12.982, 11.28], [6.851, 4.761, 2.641], [13.982, 14.508, 8.064], [12.03, 10.232, 8.75], [10.45, 5.4, 4.309], [4.448, 2.886, 4.922], [10.213, 4.776, 11.6], [8.046, 10.726, 8.963], [4.431, 11.284, 8.724], [3.677, 13.438, 14.263], [7.34, 5.192, 6.381], [5.188, 1.929, 10.916], [7.358, 0.8, 8.308], [2.546, 4.404, 12.029], [11.937, 1.603, 5.483], [8.106, 12.22, 3.245], [0.951, 2.078, 5.167], [14.21, 10.802, 13.822], [4.195, 2.44, 0.464], [4.934, 7.549, 0.571], [1.908, 4.679, 2.561], [8.837, 13.942, 11.156], [4.889, 14.029, 3.069], [8.04, 8.133, 2.138], [0.717, 8.927, 10.834], [4.411, 5.127, 8.943], [14.114, 1.779, 11.28], [12.612, 13.009, 10.991], [8.269, 7.514, 13.188], [1.069, 7.491, 14.071], [7.078, 14.406, 0.09], [9.591, 8.258, 6.784], [2.259, 2.147, 8.621], [6.699, 10.809, 14.528], [5.693, 8.331, 7.287], [11.288, 1.613, 13.016], [0.512, 12.169, 5.69], [13.738, 3.668, 8.114], [13.854, 5.414, 11.479], [12.134, 8.105, 12.794], [10.413, 13.328, 7.489], [10.849, 12.966, 14.589], [11.524, 10.52, 4.938], [5.904, 5.176, 12.41], [7.925, 6.643, 9.563], [1.902, 8.943, 7.096], [1.921, 5.311, 6.201], [9.761, 10.493, 12.124], [11.691, 4.985, 0.145], [0.571, 9.352, 3.525], [4.64, 7.005, 4.232], [0.374, 3.202, 14.449], [1.732, 0.753, 2.28], [14.461, 14.256, 14.191], [13.018, 12.467, 2.39], [12.022, 1.406, 2.078], [10.917, 1.729, 9.21], [12.974, 7.309, 6.447], [3.937, 10.784, 4.921], [8.23, 1.246, 3.089], [10.43, 4.754, 7.793]], "Si": [[7.047, 13.982, 2.339], [2.365, 3.748, 4.586], [6.933, 8.567, 0.126], [3.773, 0.366, 1.329], [11.848, 0.517, 7.484], [14.254, 12.656, 12.521], [1.728, 10.293, 5.258], [4.514, 4.063, 10.944], [1.082, 3.368, 7.049], [6.791, 7.036, 11.468], [10.884, 6.352, 6.285], [10.342, 3.628, 13.551], [8.621, 1.325, 0.805], [6.068, 6.89, 2.439], [6.003, 9.661, 9.093], [9.362, 0.087, 8.958], [0.061, 1.819, 9.092], [14.342, 7.512, 12.265], [11.96, 5.851, 12.647], [2.069, 2.803, 1.277], [3.996, 9.831, 6.998], [10.791, 0.64, 0.365], [11.696, 9.174, 6.79]]}}, "run_times": ["melt and quench on a learned NEP in LAMMPS, and an anneal on PET-MAD-S 1.6, 6 runs (100 atoms): 1,162 to 1,249 s each on 4 vCPUs (AMD EPYC).", "r²SCAN+rVV10 relaxation in VASP, 6 runs (100 atoms): 331 to 1,472 s each on 16 vCPUs (AMD EPYC, Intel Xeon).", "r²SCAN response to a field in VASP, 4 runs (100 atoms): 963 to 2,279 s each on 16 vCPUs (AMD EPYC, Intel Xeon).", "r²SCAN+rVV10 force constants in VASP, 4 runs (100 atoms): 412 to 561 s each on 16 vCPUs (AMD EPYC, Intel Xeon).", "r²SCAN+rVV10 elastic constants in VASP, 6 runs (100 atoms): 902 to 1,136 s each on 16 vCPUs (AMD EPYC, Intel Xeon).", "HSE06 levels in VASP, 4 runs (100 atoms): 130 to 223 s each on 16 vCPUs (AMD EPYC, Intel Xeon).", "r²SCAN optical spectrum in VASP, 4 runs (100 atoms): 317 to 668 s each on 16 vCPUs (AMD EPYC, Intel Xeon)."]}